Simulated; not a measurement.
{"formula": "NiIrGe2", "space_group": "Pmn2_1", "property": "electric field gradients and quadrupole couplings", "method": {"name": "r²SCAN", "program": "our DFT code", "known_error": "These runs use's own PAW data, which differ from the ground state's."}, "notes": ["The gradients are for atoms at rest. Vzz is the tensor's principal value of largest size. A coupling is the size of eQVzz/h, for the isotope's tabulated quadrupole moment Q (Stone, IAEA, INDC(NDS)-0833, 2021). A site's number counts its element's sites in the structure's order.", "Spin–orbit coupling is left out, which can move the gradients at and beside Ir. In our tests it moved some heavy elements' by next to nothing, and Bi's in Bi₂Se₃ by over half."], "caution": "Some of these results are doubtful; see the notes after them.", "structure": {"cell": {"a": 3.586, "b": 5.337, "c": 6.101}, "sites": [["Ni", "2a", 0, 0.2493, 0], ["Ir", "2a", 0, 0.7464, 0.0992], ["Ge", "2a", 0, 0.0535, 0.3877], ["Ge", "2a", 0, 0.5618, 0.7156]], "relaxed_in": "r²SCAN", "starting_structure": "a calculated one from the Open Quantum Materials Database"}, "values": {"sites": {"Ni": {"Vzz_1e21_V_per_m2": 2.86, "asymmetry": 0.5, "isotope": "61Ni", "quadrupole_coupling_size_MHz": 11.2, "highest_NQR_line_MHz": 5.82}, "Ir": {"Vzz_1e21_V_per_m2": 14.4, "asymmetry": 0.08, "Vzz_axis": "along a", "isotope": "191Ir", "quadrupole_coupling_size_MHz": 285, "highest_NQR_line_MHz": 143}, "Ge1": {"Vzz_1e21_V_per_m2": 12.8, "asymmetry": 0.89, "isotope": "73Ge", "quadrupole_coupling_size_MHz": 60.6, "highest_NQR_line_MHz": 9.42}, "Ge2": {"Vzz_1e21_V_per_m2": 1.97, "asymmetry": 0.8, "isotope": "73Ge", "quadrupole_coupling_size_MHz": 9.33, "highest_NQR_line_MHz": 1.47}}}, "ground_state": {"method": "r²SCAN", "program": "our DFT code", "energy_above_hull_meV_per_atom": 0, "magnetic_order": "none"}, "notes_on_the_results": {"notes": ["By Löwdin's projections in our DFT code, Ir's d orbitals hold 8.10 electrons, and dxy + dx²−y² − (dxz + dyz)/2 − dz² is −0.10, with z along the axis of Vzz. These counts move charge from anions to cations, so they compare only between sites with like neighbours, and to about 0.03 electron. A positive imbalance makes Vzz more positive, but uneven p orbitals, which aren't counted, often outweigh it.", "The gradient at Ir is less sure than the known error says.", "The gradient at Ni is less sure than the known error says. In our repeats of gradients over 0.3 × 10²¹ V/m² that passed our other checks, our DFT code's and VASP's sizes differed by over a quarter at 17 of 48 sites of Ni, against 4% of the sites of most other elements.", "At Ni, Ge1 and Ge2, a coarser mesh of k-points may change the gradient by up to a quarter, or by 0.04 × 10²¹ V/m² where it is small.", "Where the asymmetry is near 1, Vzz's sign and axis say little."]}, "run_times": {"this_property": ["Our DFT code, r²SCAN single point with electric field gradients (8 atoms, 3,366 k-points): 3.1 min on 4 vCPUs (Intel Xeon).", "Our DFT code, r²SCAN single point with electric field gradients on a coarser k-mesh as a check (8 atoms, 1,584 k-points): 1.7 min on 4 vCPUs (Intel Xeon).", "Our DFT code, r²SCAN single point (8 atoms, 756 k-points): 59 s on 4 vCPUs (AMD EPYC).", "Together these used 23 vCPU-minutes."]}}